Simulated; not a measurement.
{"formula": "AgIrS2", "space_group": "P2/c", "property": "Mössbauer parameters", "of": {"nucleus": "193Ir"}, "method": {"name": "r²SCAN", "program": "dft", "known_error": "These runs use's own PAW data, which differ from the ground state's."}, "notes": ["Spin–orbit coupling is left out, which can move the gradients at and beside Ir. In our tests it moved some heavy elements' by next to nothing, and Bi's in Bi₂Se₃ by over half.", "The remaining notes are on the crystal's structure and ground state.", "r²SCAN puts Cu's and Ag's filled d levels too high, so such a compound's gap is typically 0.6 to 1.1 eV too narrow, and can close."], "caution": "The crystal's structure or ground state is in some doubt; see the notes after the results.", "structure": {"cell": {"a": 6.953, "b": 3.572, "c": 6.21, "beta": 99.47}, "sites": [["Ag", "2a", 0, 0, 0], ["Ir", "2f", 0.5, 0.2482, 0.25], ["S", "4g", 0.3282, 0.2426, 0.5504]], "relaxed_in": "r²SCAN", "starting_structure": "a calculated one from the Alexandria database"}, "values": {"sites": {"Ir": {"isomer_shift_mm_per_s": -0.53, "quadrupole_splitting_mm_per_s": 2.07, "Vzz_1e21_V_per_m2": 13.4, "asymmetry": 0.16, "Vzz_axis": "at 58° to its shortest bond (to S)"}}}, "ground_state": {"method": "r²SCAN", "program": "dft", "energy_above_hull_meV_per_atom": 32, "magnetic_order": "none"}, "notes_on_the_results": {"notes": ["The parameters are for atoms at rest. Velocities are for the γ ray of 73 keV. The splitting has the sign of eQVzz, for the ground level's tabulated quadrupole moment Q of +751 mb (Stone, IAEA, INDC(NDS)-0833, 2021).", "By Löwdin's projections in the DFT code, Ir's d orbitals hold 7.85 electrons, and dxy + dx²−y² − (dxz + dyz)/2 − dz² is −0.03, with z along the axis of Vzz. These counts move charge from anions to cations, so they compare only between sites with like neighbours, and to about 0.03 electron. A positive imbalance makes Vzz more positive, but uneven p orbitals, which aren't counted, often outweigh it.", "The isomer shift is against Ir metal, from the density at the nucleus by a straight line that is fitted to the measured shifts of 7 sites. So few sites make the known error itself unsure, and five of them are complex ions, which we calculated in salts of our own choice.", "The remaining notes are on the crystal's structure and ground state.", "The crystal lies 32 meV per atom above another structure of this formula, one from Alexandria in space group P2_1/m."]}, "run_times": {"this_property": ["r²SCAN single point with electric field gradients (8 atoms, 252 k-points): 29 s on 4 vCPUs (Intel Xeon).", "r²SCAN single point (8 atoms, 252 k-points): 31 s on 4 vCPUs (Intel Xeon).", "Together these used 4.0 vCPU-minutes."]}}